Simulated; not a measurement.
{"formula": "Na4Be2SnSi6O18·2H2O", "space_group": "C2/c", "property": "surface energy and band edges", "of": {"face": "(1 1 -1)", "termination": "H (out of NaO2H), with OH (out of O2H) at 0.18 Å, Na at 0.80 Å, O (out of O2H) at 0.94 Å, NaO2 (out of NaO2H) at 1.14 Å and NaOH2 at 1.38 Å beneath it as cut"}, "method": {"name": "r²SCAN on a slab", "program": "dft"}, "notes": ["The cut isn't flat, but goes round some atoms.", "The cut breaks 9.3 Na–O (2.37 to 2.72 Å) and 3.1 Si–O (1.63 Å) bonds per nm², besides 3.1 H···O (1.87 to 1.88 Å) hydrogen bonds, for the two new faces together.", "The slab is bare and stoichiometric. A learned potential (PET-OMat) chose its cut and starting positions, from which r²SCAN relaxed it, with its middle held.", "The values leave out spin–orbit coupling.", "The remaining notes are on the crystal's structure and ground state.", "The gap in r²SCAN is typically 20 to 30% too narrow, by our tests."], "caution": "Some of these results are doubtful; see the notes after them.", "values": {"surface_energy_J_per_m2": null, "ionisation_energy_eV": null, "electron_affinity_eV": null}, "structure": {"cell": {"a": 20.633, "b": 7.417, "c": 12.001, "beta": 117.33}, "sites": [["Na", "8f", 0.0535, 0.2328, 0.2002], ["Na", "8f", 0.243, 0.0592, 0.268], ["Be", "4e", 0, 0.5787, 0.25], ["Be", "4e", 0, 0.8936, 0.25], ["Sn", "4c", 0.25, 0.25, 0], ["H", "8f", 0.1847, 0.1389, 0.4168], ["H", "8f", 0.1881, 0.3447, 0.4015], ["Si", "8f", 0.1021, 0.0574, 0.9994], ["Si", "8f", 0.1041, 0.4645, 0.9939], ["Si", "8f", 0.1173, 0.24, 0.6968], ["O", "8f", 0.0398, 0.454, 0.3693], ["O", "8f", 0.0435, 0.0194, 0.3675], ["O", "8f", 0.0552, 0.2633, 0.7408], ["O", "8f", 0.0837, 0.2637, 0.0271], ["O", "8f", 0.1008, 0.0548, 0.6157], ["O", "8f", 0.1196, 0.4149, 0.6177], ["O", "8f", 0.1816, 0.231, 0.3559], ["O", "8f", 0.1819, 0.4553, 0.9909], ["O", "8f", 0.1858, 0.0528, 0.0203], ["O", "8f", 0.2, 0.2193, 0.8083]], "relaxed_in": "r²SCAN", "starting_structure": "a calculated one from the Materials Project", "slab": {"atoms": 222, "thickness_A": 18.9, "surface_cell": {"a": 10.96, "b": 12.27, "gamma": 74.5}}}, "ground_state": {"method": "r²SCAN", "program": "dft", "energy_above_hull_meV_per_atom": 0, "magnetic_order": "none"}, "notes_on_the_results": {"notes": ["More than 3.5 Å below the face, neighbouring atoms move 0.7 Å against each other as the slab relaxes, so it may no longer be a piece of this crystal. So its figures are unreliable, and none is given as a value."], "on_the_method": {"known_error": "None applies, since it gives no value."}}, "run_times": {"this_property": ["The learned potential PET-OMat, first guess at the structure, which DFT may not use (74 atoms): 22 s on 4 vCPUs (AMD EPYC).", "The learned potential PET-OMat, screening and relaxations of candidate slabs, 4 runs: from 9 s (at most 128 atoms) to 16 min (at most 200 atoms, 8 faces) on 16 vCPUs, summing to 28 min.", "r²SCAN relaxation in a fixed cell, 6 runs (cell with vacuum): from 59 s (148 atoms, 4 k-points, 9 steps) to 7.4 min (222 atoms, 4 k-points, 15 steps) on 16 vCPUs, summing to 16 min.", "r²SCAN single point, 9 runs: from 18 s (74 atoms, 18 k-points) to 2.4 min (222 atoms, 4 k-points, cell with vacuum) on 16 vCPUs, summing to 8.4 min.", "r²SCAN single point with band energies, 5 runs: from 6 s (74 atoms, 9 k-points, bands at 1 k-point) to 6.2 min (222 atoms, 4 k-points, bands at 14 k-points, cell with vacuum) on 16 vCPUs, summing to 17 min.", "HSE06 single point (74 atoms, 9 k-points): 36 s on 32 vCPUs (Intel Xeon).", "HSE06 single point (148 atoms, 2 k-points, cell with vacuum): 4.5 min on 16 vCPUs (Intel Xeon).", "Together these used 20 vCPU-hours.", "These runs were for 3 cuts of its faces together."]}}